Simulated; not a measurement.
{"formula": "Y2ScAlO", "space_group": "P4/mmm", "property": "orbital make-up of the electronic states", "method": {"name": "r²SCAN, with Löwdin's projections of the states", "program": "our DFT code", "known_error": "In our tests on 61 crystals, our DFT code and VASP agreed within 0.05 eV on a centre and 1 point on a share nine times in ten, but another choice of orbitals often changes a share by 10 to 60% of itself, and typically moves a centre by 0.1 eV, or by 0.3 for an early metal's d and 0.7 for a metal's p."}, "notes": ["Our DFT code projects the states on free atoms' orbitals, made orthogonal by Löwdin's method, and our own script averages over energy, so counts and shares are approximate.", "A shell's centre is the mean energy of the middle 80% of its filled states, over all its element's atoms, and its marks are the means around their 10% and 90% points. Its count includes its share of the bonds, so a formally empty shell has one too.", "What a shell has below the lowest energy that is counted, as in the 2s bands of N, O and F, is left out, so its count can be short.", "Energies are from the Fermi level, and states are counted down to −12 eV. A shell may have gaps between its marks, so its centre is a mean and needn't be a level. Weight in a distant band can pull a mark far out, and the centre too.", "Densities of states are of both spins, and are converged to about 5%, except beside narrow peaks and in dips. Those at the Fermi level are averaged over about 0.1 eV, so beside a steep edge they take in its tail.", "The rest of the states lies in shells that aren't named, such as most elements' outer s, or in no orbital, as between the atoms. Most metals' empty p shells aren't projected on, so their neighbours' counts and shares take in part of that weight.", "The d shells of Y and Sc are wide enough to take in part of the neighbours' states, so their weight in the filled states and at the Fermi level can be too high."], "values": {"filled_shells": {"Y 4d": {"electrons_per_atom": 2.1, "centre_eV": -2.16, "lower_mark_eV": -6.4, "upper_mark_eV": -0.2}, "Sc 3d": {"electrons_per_atom": 1.7, "centre_eV": -1.93, "lower_mark_eV": -6.6, "upper_mark_eV": -0.2}, "Al 3p": {"electrons_per_atom": 2.5, "centre_eV": -2.0, "lower_mark_eV": -3.1, "upper_mark_eV": -1.2}, "O 2p": {"electrons_per_atom": 4.9, "centre_eV": -6.66, "lower_mark_eV": -7.4, "upper_mark_eV": -5.9}}, "states_at_the_fermi_level_per_eV_per_atom": 0.71, "mean_states_per_eV_per_atom_in_ranges_from_the_fermi_level": {"−1.5 to 0 eV": 0.47, "−0.3 to 0 eV": 0.65, "0 to 0.3 eV": 0.64, "0 to 1.5 eV": 0.89}, "shares_at_the_fermi_level_percent": {"Y 4d": 56, "Sc 3d": 31, "Al 3p": 3, "O 2p": 2, "the rest": 8}, "states_at_the_fermi_level_per_eV_per_atom_of_its_element": {"Y 4d": 1.0, "Sc 3d": 1.09, "Al 3p": 0.1, "O 2p": 0.06}}, "structure": {"cell": {"a": 4.754, "c": 4.35}, "sites": [["Y", "2e", 0, 0.5, 0.5], ["Sc", "1a", 0, 0, 0], ["Al", "1c", 0.5, 0.5, 0], ["O", "1b", 0, 0, 0.5]], "relaxed_in": "r²SCAN", "starting_structure": "a calculated one from the Alexandria database"}, "ground_state": {"method": "r²SCAN", "program": "our DFT code", "energy_above_hull_meV_per_atom": 14, "magnetic_order": "none"}, "notes_on_the_results": {"notes": ["Within 1.5 eV of the Fermi level the density of states, per eV and atom and averaged over about 0.1 eV, is highest (1.52) at +0.90 eV. Within 1.5 eV of the Fermi level it is lowest (0.28) at −0.95 eV."]}, "run_times": {"this_property": ["Our DFT code, r²SCAN single point with density of states (5 atoms, 8×8×8 k-mesh, 2,940-point k-mesh for the density of states): 28 s on 4 vCPUs (AMD EPYC)."]}}